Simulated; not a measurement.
{"formula": "NaCaNbO4", "space_group": "Cmcm", "property": "electric field gradients and quadrupole couplings", "method": {"name": "r²SCAN", "program": "dft", "known_error": "In our tests on 74 crystals, 83 quadrupole couplings of various elements lay typically 10% from the measured ones, and within 25% four times in five, though small ones can be far off."}, "notes": ["The gradients are for atoms at rest. Vzz is the tensor's principal value of largest size. A coupling is the size of eQVzz/h, for the isotope's tabulated quadrupole moment Q (Stone, IAEA, INDC(NDS)-0833, 2021). A site's number counts its element's sites in the structure's order.", "The remaining notes are on the crystal's structure and ground state.", "In a wide-gap oxide of Ti, V, Nb, Ta, Mo or W, the gap in r²SCAN is typically 0 to 15% below the measured edge of absorption, by our tests."], "caution": "Some of these results are doubtful; see the notes after them.", "values": {"sites": {"Na": {"Vzz_1e21_V_per_m2": -2.0, "asymmetry": 0.48, "Vzz_axis": "along c", "isotope": "23Na", "quadrupole_coupling_size_MHz": 5.04, "highest_NQR_line_MHz": 2.61}, "Ca": {"Vzz_1e21_V_per_m2": 1.81, "asymmetry": 0.94, "isotope": "43Ca", "quadrupole_coupling_size_MHz": 1.78, "highest_NQR_line_MHz": 0.346}, "Nb": {"Vzz_1e21_V_per_m2": -2.47, "asymmetry": 0.79, "isotope": "93Nb", "quadrupole_coupling_size_MHz": 19.1, "highest_NQR_line_MHz": 3.01}, "O1": {"Vzz_1e21_V_per_m2": 0.067, "asymmetry": 0.76, "isotope": "17O", "quadrupole_coupling_size_MHz": 0.042, "highest_NQR_line_MHz": 0.011}, "O2": {"Vzz_1e21_V_per_m2": -0.49, "asymmetry": 0.67, "isotope": "17O", "quadrupole_coupling_size_MHz": 0.304, "highest_NQR_line_MHz": 0.085}}}, "structure": {"cell": {"a": 6.149, "b": 9.592, "c": 7.144}, "sites": [["Na", "4c", 0, 0.3229, 0.25], ["Ca", "4a", 0, 0, 0], ["Nb", "4c", 0, 0.6484, 0.25], ["O", "8f", 0, 0.2396, 0.5434], ["O", "8g", 0.2436, 0.53, 0.25]], "relaxed_in": "r²SCAN", "starting_structure": "a calculated one from the Open Quantum Materials Database"}, "ground_state": {"method": "r²SCAN", "program": "dft", "energy_above_hull_meV_per_atom": 40, "magnetic_order": "none"}, "notes_on_the_results": {"notes": ["Where the asymmetry is near 1, Vzz's sign and axis say little."]}, "run_times": {"this_property": ["r²SCAN single point with electric field gradients (14 atoms, 192 k-points): 15 s on 4 vCPUs (Intel Xeon)."]}}